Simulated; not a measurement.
{"stack_from_the_bottom_up": "Rh(111) | about 10 Å of melt-quenched Ta2N | Rh(111)", "subject": "The electrical resistance and the adhesion of a thin melt-quenched film between two conductors, as at the floor of a via in a chip's wiring.", "series": ["Conductors on both sides of about 10 Å of melt-quenched Ta2N (what changes is the conductor)", "Liners between two crystals of Rh(111) (what changes is the liner, which is one sheet, a film of about 1 nm, or a few such films)"], "method": {"structure": "Plane-wave PAW r²SCAN in our DFT code, at 0 K, with a smooth cutoff centred on 510 eV and no spin–orbit coupling. The slab has 174 atoms and 75 Å², with vacuum beyond it and a dipole correction. Its crystals share one plane lattice, at which each bulk was relaxed along the normal. Each lead's outer planes keep that bulk's spacing, and the upper ones move as one block. The rest was relaxed with 12 k-points in the plane and 0.2 eV of Gaussian smearing, without spin.", "search": "The film's atoms were placed at random and heated to 5000 K between frozen leads, at a chosen density, on the learned potential PET-MAD-XS. It was cooled at once or within up to 7 ps (with every mass set to 40 u), and then briefly warmed to 700 K with the leads and its thickness free. Of 45 such quenches, PET-MAD picked the lowest that kept both leads whole and were nowhere much ordered, or else the least ordered. r²SCAN relaxed 3, which can order one further, and its lowest is given. So they're small samples of a very fast quench, chosen against order, and neither the film's lowest form nor a deposited film.", "resistance": "Landauer transmission at zero bias between two semi-infinite perfect crystals, from plane-wave PAW DFT in our DFT code, in r²SCAN, PBEsol and LAK (the meta-GGA of Lebeda, Aschebrock and Kümmel), all on one structure. The junction's potential comes from a slab of 294 atoms, with about 15 Å or more of each crystal, k-points that span 38 Å or more, a Gaussian smearing of 0.1 eV and no search for lower electronic states. Each crystal's potential comes from a bulk run of its own. The plane waves fade out smoothly around 510 eV in r²SCAN, 480 eV in PBEsol and 570 eV in LAK. The conductance per area, G, is averaged over the electrons' energies at 300 K, with the atoms at rest, and is summed over 74 inequivalent k-points in r²SCAN, on a fixed mesh of 12×12. With G₁ and G₂ the perfect crystals' ballistic conductances, the specific resistance is 1/G − (1/G₁ + 1/G₂)/2, a formula that takes the arriving electrons' directions to be randomised. 1 fΩ m² is 10⁻¹⁵ Ω m².", "adhesion": "The stack is parted at the weakest rigid cut that was found, which may run through the film, along one of its faces or just inside a lead. The rigid work of separation leaves each half's atoms as they were. The potentials ranked 95 partings, and r²SCAN their best 2. The relaxed work is the same cut's, and is lowered by any energy that the quenched film frees by rearranging, so that cut or another may relax to much less. The whole film is also parted rigidly from each lead, which strips off any of its light atoms that have bonded to that lead, and can leave one with no neighbour. Each half keeps the stack's plane lattice, and for the relaxed work was shaken and relaxed by r²SCAN, with no search for reconstructions. The energies are single points with 24 k-points and 0.15 eV of smearing, extrapolated to none, each with a search for lower electronic states, which tries other magnetic orders in r²SCAN only. PBEsol and RPBE use r²SCAN's structures, scaled evenly to their own mean volume of the two leads."}, "checks_and_errors": {"resistance": "This method missed its lab check. On sharp joins of 27 pairs of elemental metals, the main method differed from the resistances measured in cold, mostly sputtered multilayers by a factor of 1.8 on average, with 16 too high, and several off by over threefold. A magnet counted by a quarter of the sum of its two spins' resistances. Without the 4 pairs that mix most in those samples the mean factor was 1.6. Where two pairs' measurements differ by over 75%, it ordered them rightly 83% of the time. Through a layer of h-BN it was many orders of magnitude under the one measurement, whose transferred sheet may not have been in clean contact. We found no usable measurement for a conducting liner, a residue or a compound's join. As a second code, SIESTA with TBtrans repeated 88 of our smaller junctions in PBEsol, on the same structures and by the same formula. Of those, 53 had a liner or residue, and 81 were drawn at random. It gave no result on 2 more. It hadn't finished 2 more. Our DFT code's whole resistance differed from SIESTA's by a median 1.9%, and by at most 17%.", "adhesion": "Works of adhesion missed our lab check, on 12 similar pairs, nearly all with Cu. Clean cells at 0 K differed from the measurements, most of which were made hot, by 99% of their size on average (10 too high).", "our_tests_of_these_stacks": "In 12 stacks without a quenched film, longer leads with refined k-points moved the resistance by under 4%, but by 9% through graphene, and in eight denser k-points moved the work by under 1%. The other samples show how much the arrangement matters. No wider repeat or slower quench was tried.", "limits": "Each sample is one small periodic patch, whose atoms are at rest. Semilocal functionals can make an oxide or a nitride conduct too well."}, "layers_in_r²SCAN": {"lower Rh": {"crystal": "fcc", "surface_cells": 12, "principal_strains_in_the_plane_percent": [0.0, 0.0], "strain_along_the_normal_percent": 0.0}, "Ta2N": {"atoms": {"Ta": 36, "N": 18}, "atoms_per_nm2": 71.9, "range_of_their_heights_A": 8.62}, "upper Rh": {"crystal": "fcc", "surface_cells": 12, "principal_strains_in_the_plane_percent": [0.0, 0.0], "strain_along_the_normal_percent": 0.0, "least_angle_between_its_closest_rows_and_those_of_the_crystal_below_deg": 0, "orientation": "the lower lead's"}}, "resistance": {"by_method": {"r²SCAN": {"specific_resistance_fOhm_m2": 2.99, "conductance_per_fOhm_m2": 0.2904, "perfect_crystal's_ballistic_conductance_per_fOhm_m2": 2.22, "percent_of_channels_reflected": 86.9, "change_in_the_resistance_on_every_other_k_point_percent": 0.1}, "PBEsol": {"specific_resistance_fOhm_m2": 2.82, "conductance_per_fOhm_m2": 0.3053, "perfect_crystal's_ballistic_conductance_per_fOhm_m2": 2.2, "percent_of_channels_reflected": 86.1, "change_in_the_resistance_on_every_other_k_point_percent": 0.4}, "LAK": {"specific_resistance_fOhm_m2": 3.18, "conductance_per_fOhm_m2": 0.2756, "perfect_crystal's_ballistic_conductance_per_fOhm_m2": 2.25, "percent_of_channels_reflected": 87.7, "change_in_the_resistance_on_every_other_k_point_percent": 0.2}}, "range_across_methods_as_percent_of_their_mean": 12.1, "what_it_adds_to_a_via_of_10_by_10_nm_in_r²SCAN_ohm": 29.9}, "adhesion": {"the weakest cut": {"rigid_work_of_separation_J_m2": {"r²SCAN": 3.47, "PBEsol": 3.84, "RPBE": 2.72}, "relaxed_work_of_separation_J_m2": {"r²SCAN": 3.2, "PBEsol": 3.57, "RPBE": 2.47}, "where": "The cut leaves the film whole, and tears 12 Rh from the upper lead (whose planes have 12).", "work_functions_of_the_relaxed_faces_in_r²SCAN_eV": {"lower half": 4.76, "upper half": 5.12}}, "lower Rh | Ta2N": {"rigid_work_of_parting_the_whole_film_from_that_lead_J_m2": {"r²SCAN": 6.25, "PBEsol": 6.43, "RPBE": 5.42}}, "Ta2N | upper Rh": {"rigid_work_of_parting_the_whole_film_from_that_lead_J_m2": {"r²SCAN": 6.44, "PBEsol": 6.69, "RPBE": 5.61}}}, "other_samples": [{"r²SCAN_energy_over_the_given_form_J_m2": 0.125, "r²SCAN_specific_resistance_fOhm_m2": 2.99, "r²SCAN_rigid_work_of_separation_J_m2": 3.46, "r²SCAN_relaxed_work_of_separation_J_m2": 3.25, "notes": ["The film is disordered, apart from any layering.", "The cut leaves the film whole, and tears 12 Rh from the lower lead (whose planes have 12).", "As the halves relaxed, none of the film's 54 atoms moved by over 0.5 Å, and the furthest went 0.3 Å."]}, {"r²SCAN_energy_over_the_given_form_J_m2": 1.234, "r²SCAN_specific_resistance_fOhm_m2": 3.61, "r²SCAN_rigid_work_of_separation_J_m2": 3.42, "r²SCAN_relaxed_work_of_separation_J_m2": 2.75, "notes": ["The film is disordered, apart from any layering.", "The cut leaves the film whole, and tears 12 Rh from the lower lead (whose planes have 12).", "As the halves relaxed, 15 of the film's 54 atoms moved by over 0.5 Å, and the furthest went 1.4 Å.", "On parting, 4 Rh of the leads moved by over 1 Å (up to 1.3), and the relaxed work includes whatever that rebuilding gains."]}], "with_copper_for_comparison": {"Cu(111) | about 10 Å of melt-quenched Ta2N | Cu(111)": {"specific_resistance_fOhm_m2": {"r²SCAN": 2.77, "PBEsol": 2.63, "LAK": 2.91}, "rigid_work_of_separation_J_m2": {"r²SCAN": 2.93, "PBEsol": 3.08, "RPBE": 2.07}, "notes": ["The cut leaves the film whole, and tears 14 Cu from the lower lead (whose planes have 14)."]}}, "bonds_and_charges_in_r²SCAN": {"Ta2N": {"its_atoms": {"Ta": {"atoms": 36, "mean_bader_charge_e": 1.15, "mean_hirshfeld_moment_muB": 0.0}, "N": {"atoms": 18, "mean_bader_charge_e": -1.74, "mean_hirshfeld_moment_muB": 0.0}}, "their_neighbours": {"N-N": {"shortest_A": 2.45}, "N-Rh": {"shortest_A": 3.18}, "N-Ta": {"shortest_A": 1.96, "within_2.59_A": {"for_each_atom": 5.3, "mean_A": 2.16}}, "Ta-N": {"shortest_A": 1.96, "within_2.59_A": {"for_each_atom": 2.7, "mean_A": 2.16}}, "Ta-Rh": {"shortest_A": 2.33, "within_3.44_A": {"for_each_atom": 1.9, "mean_A": 2.86}}, "Ta-Ta": {"shortest_A": 2.65, "within_3.48_A": {"for_each_atom": 8.9, "mean_A": 3.05}}}, "the_leads'_atoms_that_it_touches_beyond_that_range": {"Rh": {"atoms": 24, "mean_bader_charge_e": -0.41, "mean_hirshfeld_moment_muB": -0.01}}}, "the leads' deeper relaxed planes": {"lower Rh": {"Rh": {"atoms": 24, "mean_bader_charge_e": -0.01, "mean_hirshfeld_moment_muB": -0.08}}, "upper Rh": {"Rh": {"atoms": 24, "mean_bader_charge_e": -0.01, "mean_hirshfeld_moment_muB": -0.08}}}, "net_bader_charge_e_per_nm2": {"lower Rh": -6.7, "Ta2N": 13.5, "upper Rh": -6.8}}, "notes": ["At least part of the film has crystallised: in its most ordered slice of 16 heavy atoms, the strongest Bragg peak off the normal has 0.93 of a lattice's amplitude, against 0.70 for random places.", "Of its 18 N atoms, the lower lead bonds to none and the upper to none.", "As the halves relaxed, none of the film's 54 atoms moved by over 0.5 Å, and the furthest went 0.3 Å.", "r²SCAN found moments of up to 0.4 μB in the stack, 0.4 μB in the lower half, 0.6 μB in the upper half, 0.4 μB in the rigid lower half and 0.6 μB in the rigid upper half, counting the slab's far faces. The other methods' single points lost them, so those moments may be an artefact of r²SCAN."], "structure": {"about": "The relaxed slab. Its first 24 atoms and its next 24 are perfect crystal, which the lower and the upper lead continue.", "cell_A": [[9.31, 0.0, 0.0], [-4.655, 8.0626, 0.0], [0.0, 0.0, 44.0]], "atoms_A": [["Rh", -3.103, 5.375, 8.694], ["Rh", 1.552, 0.0, 8.694], ["Rh", 1.552, 2.688, 8.694], ["Rh", 1.552, 5.375, 8.694], ["Rh", 6.207, 0.0, 8.694], ["Rh", 6.207, 2.688, 8.694], ["Rh", -0.776, 4.031, 8.694], ["Rh", -0.776, 6.719, 8.694], ["Rh", 3.879, 1.344, 8.694], ["Rh", 3.879, 4.031, 8.694], ["Rh", 3.879, 6.719, 8.694], ["Rh", -0.776, 1.344, 8.694], ["Rh", -3.879, 6.719, 6.5], ["Rh", 0.776, 1.344, 6.5], ["Rh", 0.776, 4.031, 6.5], ["Rh", 0.776, 6.719, 6.5], ["Rh", 5.431, 1.344, 6.5], ["Rh", 5.431, 4.031, 6.5], ["Rh", -1.552, 5.375, 6.5], ["Rh", 3.103, 0.0, 6.5], ["Rh", 3.103, 2.688, 6.5], ["Rh", 3.103, 5.375, 6.5], ["Rh", 7.758, 0.0, 6.5], ["Rh", -1.552, 2.688, 6.5], ["Rh", 3.435, 2.139, 34.188], ["Rh", 3.435, 4.827, 34.188], ["Rh", 3.435, 7.514, 34.188], ["Rh", -1.22, 2.139, 34.188], ["Rh", -1.22, 4.827, 34.188], ["Rh", -1.22, 7.514, 34.188], ["Rh", 5.763, 0.796, 34.188], ["Rh", 5.763, 3.483, 34.188], ["Rh", -3.547, 6.171, 34.188], ["Rh", 1.108, 0.796, 34.188], ["Rh", 1.108, 3.483, 34.188], ["Rh", 1.108, 6.171, 34.188], ["Rh", 4.211, 0.796, 36.382], ["Rh", 4.211, 3.483, 36.382], ["Rh", 4.211, 6.171, 36.382], ["Rh", -0.444, 0.796, 36.382], ["Rh", -0.444, 3.483, 36.382], ["Rh", -0.444, 6.171, 36.382], ["Rh", 1.884, 7.514, 36.382], ["Rh", 6.539, 2.139, 36.382], ["Rh", -2.771, 4.827, 36.382], ["Rh", -2.771, 7.514, 36.382], ["Rh", 1.884, 2.139, 36.382], ["Rh", 1.884, 4.827, 36.382], ["Rh", -0.711, 1.387, 15.374], ["Rh", -0.818, 4.057, 15.372], ["Rh", -0.71, 6.773, 15.278], ["Rh", 3.79, 1.394, 15.197], ["Rh", 3.96, 4.09, 15.284], ["Rh", 3.814, 6.743, 15.522], ["Rh", -3.091, 7.997, 15.317], ["Rh", 1.52, 2.687, 15.425], ["Rh", 1.588, 5.234, 15.125], ["Rh", 6.23, 0.045, 15.284], ["Rh", 6.208, 2.624, 15.365], ["Rh", 6.189, 5.38, 15.456], ["Rh", -1.552, 2.686, 13.109], ["Rh", -1.558, 5.391, 13.067], ["Rh", 3.099, -0.006, 13.048], ["Rh", 3.096, 2.739, 13.034], ["Rh", 3.129, 5.391, 13.035], ["Rh", 7.774, 0.019, 13.066], ["Rh", 0.798, 1.317, 13.067], ["Rh", 0.725, 3.997, 13.022], ["Rh", 0.804, 6.708, 13.012], ["Rh", 5.408, 1.333, 13.033], ["Rh", 5.467, 4.012, 13.059], ["Rh", 5.411, 6.698, 13.094], ["Rh", -2.322, 4.03, 10.866], ["Rh", -2.337, 6.719, 10.862], ["Rh", 2.331, 1.346, 10.856], ["Rh", 2.324, 4.036, 10.852], ["Rh", 2.34, 6.725, 10.85], ["Rh", 6.983, 1.348, 10.864], ["Rh", -0.004, 2.676, 10.859], ["Rh", -0.003, 5.371, 10.851], ["Rh", 4.656, -0.004, 10.85], ["Rh", 4.653, 2.691, 10.854], ["Rh", 4.666, 5.371, 10.859], ["Rh", 0.004, 0.0, 10.865], ["Rh", 1.148, 6.225, 27.515], ["Rh", 5.73, 0.757, 27.535], ["Rh", 5.733, 3.42, 27.689], ["Rh", 5.8, 6.022, 27.82], ["Rh", 1.147, 0.952, 27.443], ["Rh", 1.193, 3.807, 26.238], ["Rh", 3.417, 4.879, 27.596], ["Rh", 3.54, 7.569, 27.139], ["Rh", -1.224, 2.124, 27.529], ["Rh", -0.932, 4.811, 27.843], ["Rh", -1.244, 7.567, 27.576], ["Rh", 3.457, 2.216, 27.377], ["Rh", 1.856, 4.808, 29.791], ["Rh", 1.901, 7.517, 29.742], ["Rh", 6.521, 2.111, 29.846], ["Rh", -2.719, 4.769, 29.924], ["Rh", -2.794, 7.513, 29.851], ["Rh", 1.89, 2.163, 29.75], ["Rh", 4.181, 3.501, 29.862], ["Rh", 4.173, 6.192, 29.82], ["Rh", -0.421, 0.79, 29.749], ["Rh", -0.428, 3.423, 29.874], ["Rh", -0.454, 6.254, 29.887], ["Rh", 4.183, 0.829, 29.797], ["Rh", 2.647, 3.492, 32.025], ["Rh", 2.646, 6.17, 32.004], ["Rh", 7.315, 0.781, 32.003], ["Rh", -1.986, 3.461, 32.054], ["Rh", -2.002, 6.173, 32.044], ["Rh", 2.647, 0.809, 32.015], ["Rh", 4.972, 2.134, 32.02], ["Rh", 4.973, 4.835, 32.034], ["Rh", -4.335, 7.521, 32.021], ["Rh", 0.335, 2.127, 32.013], ["Rh", 0.33, 4.828, 32.028], ["Rh", 0.34, 7.523, 32.019], ["Ta", -0.13, 7.263, 25.227], ["Ta", -1.572, 6.099, 17.471], ["Ta", 3.03, 2.609, 20.312], ["Ta", 1.171, 1.109, 22.235], ["N", -1.8, 5.87, 24.941], ["N", 6.179, 3.179, 24.338], ["Ta", 0.194, 4.223, 21.068], ["N", 0.105, 5.321, 18.738], ["Ta", 2.891, 1.395, 25.064], ["Ta", 4.15, 5.308, 22.137], ["N", -0.434, 6.798, 23.132], ["Ta", 7.644, 0.796, 17.547], ["Ta", 2.444, 5.871, 25.256], ["Ta", 6.166, 3.628, 17.609], ["Ta", 4.656, 0.858, 17.398], ["Ta", 4.511, 6.175, 17.855], ["Ta", 3.961, 0.24, 21.898], ["Ta", -1.994, 3.994, 25.809], ["Ta", 4.888, 2.649, 22.856], ["N", -1.495, 4.642, 22.301], ["Ta", 2.26, 5.169, 19.503], ["N", 1.193, 0.223, 24.103], ["N", 4.648, 8.047, 18.782], ["N", 3.006, 1.896, 22.612], ["Ta", 0.076, 1.807, 25.216], ["Ta", -0.24, 4.845, 23.952], ["N", 2.278, 4.403, 21.434], ["Ta", -3.418, 6.939, 25.679], ["Ta", 5.899, 1.872, 20.114], ["Ta", 4.434, 3.971, 25.312], ["Ta", 1.462, 6.338, 22.317], ["N", -3.051, 5.452, 18.882], ["Ta", -0.31, 1.839, 19.949], ["N", 8.399, 0.932, 21.888], ["Ta", -2.902, 7.445, 20.005], ["Ta", 1.531, 0.96, 17.539], ["N", -1.553, 7.955, 18.485], ["N", 4.554, 2.566, 18.635], ["Ta", 1.483, 6.348, 17.19], ["Ta", 0.082, 3.582, 17.674], ["Ta", 3.232, 7.558, 20.463], ["Ta", 3.109, 3.473, 17.482], ["N", 1.821, 7.602, 24.179], ["N", 4.654, 5.89, 24.223], ["N", 5.955, 0.013, 21.143], ["Ta", 0.207, 7.23, 19.547], ["Ta", 3.785, 7.746, 23.565], ["Ta", 7.762, 2.603, 22.853], ["Ta", 6.538, 1.274, 25.258], ["N", 4.781, 3.579, 21.009], ["Ta", -2.59, 6.404, 23.012], ["N", 7.628, 2.63, 18.616], ["Ta", 2.142, 3.603, 23.424], ["Ta", 6.525, 4.626, 20.769]]}, "run_times": ["r²SCAN relaxation of a bulk crystal, in our DFT code (1 atoms): 6 s on 8 vCPUs (AMD EPYC).", "r²SCAN relaxation of the bulk crystals on their common plane lattice, in our DFT code (1 atoms): 7 s on 8 vCPUs (AMD EPYC).", "melting and quenching of the film with the learned potentials PET-MAD-XS and PET-MAD (174 atoms): 1,262 s on 16 vCPUs (Intel Xeon).", "r²SCAN relaxation of the stack, in our DFT code, 3 runs (174 atoms): 88 to 228 s each on one H100.", "r²SCAN single point, in our DFT code, 15 runs (48 to 174 atoms): 55 to 548 s each on one H100.", "search for the weakest rigid cut with the learned potentials PET-MAD-XS and PET-MAD, 3 runs (174 atoms): 104 to 145 s each on 16 vCPUs (AMD EPYC, Intel Xeon).", "r²SCAN single point, in our DFT code, 12 runs (48 to 60 atoms): 2,073 to 8,699 s each on 16 vCPUs (AMD EPYC, Intel Xeon).", "r²SCAN relaxation of one of the parted halves, in our DFT code, 3 runs (126 atoms): 420 to 4,388 s each on 32 vCPUs (AMD EPYC, Intel Xeon).", "PBEsol relaxation of a bulk crystal, in our DFT code (1 atoms): 5 s on 8 vCPUs (AMD EPYC).", "PBEsol single point, in our DFT code, 3 runs (114 to 126 atoms): 1,228 to 1,854 s each on 32 vCPUs (AMD EPYC, AMD EPYC 9755, Intel Xeon).", "RPBE relaxation of a bulk crystal, in our DFT code (1 atoms): 5 s on 8 vCPUs (AMD EPYC).", "RPBE single point, in our DFT code, 3 runs (114 to 126 atoms): 1,341 to 5,126 s each on 32 vCPUs (Intel Xeon).", "r²SCAN relaxation of one of the parted halves, in our DFT code, 6 runs (48 atoms): 160 to 1,015 s each on 16 vCPUs (Intel Xeon).", "PBEsol single point, in our DFT code, 4 runs (48 to 60 atoms): 328 to 1,440 s each on 16 vCPUs (AMD EPYC, Intel Xeon).", "RPBE single point, in our DFT code, 4 runs (48 to 60 atoms): 551 to 1,376 s each on 16 vCPUs (Intel Xeon).", "PBEsol single point, in our DFT code, 2 runs (114 to 174 atoms): 64 s each on one H100.", "RPBE single point, in our DFT code, 2 runs (114 to 174 atoms): 49 to 64 s each on one H100.", "r²SCAN single point, in our DFT code, in which at least one calculation stopped for want of memory, 3 runs: 541 to 2,117 s each on 32 vCPUs (AMD EPYC, Intel Xeon).", "r²SCAN transmission in our DFT code, 3 runs (294 atoms): 203 to 278 s each on one H100.", "PBEsol transmission in our DFT code (294 atoms): 204 s on one H100.", "LAK transmission in our DFT code (294 atoms): 255 s on one H100.", "r²SCAN single point, in our DFT code, in which at least one calculation stopped for want of memory, 2 runs (48 atoms): 495 to 920 s each on 16 vCPUs (AMD EPYC, Intel Xeon Platinum 8488C).", "r²SCAN single point, in our DFT code (48 atoms): 1,369 s on 32 vCPUs (Intel Xeon)."]}